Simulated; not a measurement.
{"formula": "WN2", "space_group": "P6_422", "property": "piezoelectric response", "method": {"name": "r²SCAN, from the Berry phases and stresses of strained cells, the Born charges and the vibrations at Γ, at 0 K", "program": "dft", "known_error": "In our tests of r²SCAN on three crystals like wurtzite, d₃₃ was 2 to 20% from the measured one, and a soft crystal's coefficients, or those whose electrons' and atoms' parts largely cancel, can be much further off."}, "notes": ["The coefficients are the independent ones of one domain, in Voigt's notation, with x along a and y in the plane of a and b. e is for a held strain, and d for a free crystal. Both change sign in the inverted crystal.", "The values leave out spin–orbit coupling.", "The remaining notes are on the crystal's structure and ground state.", "The gap in r²SCAN is typically 20 to 30% too narrow, by our tests."], "caution": "Some of these results are doubtful; see the notes after them.", "values": {"largest_longitudinal_e_C_per_m2": 0.0, "largest_longitudinal_d_pC_per_N": 0.0, "largest_shear_d_pC_per_N": null, "size_of_hydrostatic_d_pC_per_N": 0.0, "largest_longitudinal_g_mV_m_per_N": 0.0, "largest_thickness_coupling_k2_percent": 0.0, "largest_shear_thickness_coupling_k2_percent": 0.2, "largest_clamped_film_e31f_C_per_m2": 0.17, "largest_harvesting_figure_GPa": 0.17, "e_C_per_m2": {"e14": 0.17}, "d_pC_per_N": null, "elastic_constants_GPa": {"C11": 148, "C12": 84.4, "C13": 96.9, "C33": 159, "C44": 13.7}}, "structure": {"cell": {"a": 5.807, "c": 6.391}, "sites": [["W", "3c", 0.5, 0, 0], ["N", "6j", 0.2112, 0.4224, 0.5]], "relaxed_in": "r²SCAN", "starting_structure": "a calculated one from the Materials Project"}, "ground_state": {"method": "r²SCAN", "program": "dft", "energy_above_hull_meV_per_atom": 173, "magnetic_order": "none"}, "notes_on_the_results": {"notes": ["Strain coefficient, for a free crystal, as calculated but too unsure to count: d₁₄ = 12.6 pC/N.", "Its symmetry allows a shear response alone, and no longitudinal one. Of e₁₄, +0.43 comes from the electrons with the atoms held, and −0.26 from the atoms' shifts, to which the vibration at 708 cm⁻¹ (94% N, by kinetic energy) gives −0.66.", "A plate's most nearly longitudinal thickness vibration has a coupling k² of under 0.1%, however the plate is cut. A shear thickness vibration's k² is up to 0.2%, with the normal along any direction 41° from c. Its motion is along (x, y, z) = (0.00, 1.00, 0.00) if the normal lies between x and z, with an e of 0.09 C/m² in size and a stiffness at zero field of 21.4 GPa. The static permittivity along that normal is 23.0.", "In a film that its substrate holds in the plane, the transverse coefficient e₃₁,f, which is the charge on its faces for a stretch in the plane, is up to 0.17 C/m² in size, with the film's normal along any direction normal to c. With that normal, e₃₁,f is −0.17 C/m² for a stretch along (x, y, z) = (0.00, 0.71, −0.71) if the normal lies along x, against +0.17 for one across that. Of the −0.17, −0.43 comes from the electrons with the atoms held, and +0.26 from the atoms' shifts, to which the vibration at 708 cm⁻¹ (94% N, by kinetic energy) gives +0.66. The harvesting figure e₃₁,f²/ε is up to 0.17 GPa, with the normal along any direction normal to c, where the film's relative permittivity is 20.1.", "The strain coefficients d are too unsure to count one by one, since together they would change by more than a quarter with C₁₁, C₂₂, … C₆₆ each 1 GPa stiffer and the vibrations stiffer by their likely error. Most of that change comes from the vibrations, the lowest of which is at 29 cm⁻¹. So stiffened, the largest shear coefficient would be 9.2 pC/N. The crystal isn't polar, so an equal pressure on all sides gives no polarisation.", "Those oversensitive figures came out as follows: the largest shear coefficient 12.6 pC/N.", "The electrons' and the atoms' parts largely cancel, so e and the figures that follow from it are rough.", "The remaining notes are on the crystal's structure and ground state.", "Another structure of this formula, one from the Materials Project in space group P6_3/mmc, lies 66 meV per atom below the crystal."]}, "run_times": {"this_property": ["r²SCAN DFPT Γ-point phonons, permittivity and Born charges with their ground state (9 atoms, 135 k-points, 600-point k-mesh for the density and further k-points of its own for the field's response): 3.9 min on 4 vCPUs (Intel Xeon Platinum 8124M).", "r²SCAN single point with Berry-phase polarisation, 5 runs (9 atoms, 6×6×6 k-mesh): 9 to 23 s each on 4 vCPUs (Intel Xeon), summing to 74 s.", "Together these used 20 vCPU-minutes."]}}